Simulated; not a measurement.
{"formula": "TbMo6S8", "space_group": "R-3", "property": "phonon-limited electrical resistivity", "method": {"name": "An attempt at harmonic phonons and their coupling to the electrons by linear response in r²SCAN, without spin–orbit coupling, and then at the Boltzmann equation, whose result our own script scales to the converged plasma energy", "program": "our DFT code"}, "notes": ["Our DFT code relaxed the crystal again in r²SCAN, where its volume is the same. Linear response gave its harmonic phonons and their coupling to the electrons, on a mesh that stands for a supercell 11 Å wide. The electrons' smearing of 0.4 eV, with which the phonons were calculated, can hide a weak charge-density wave. For the sums over the Fermi surface, the phonons and their coupling were interpolated onto a much denser mesh.", "The 4f moments of Tb, which would scatter the carriers too, are left out.", "The remaining notes are on the crystal's structure and ground state.", "Tb is calculated as trivalent, with its 4f electrons held in the core, so their moment and levels are left out. Its PAW file is pslibrary's, regenerated with an added f projector that was set by agreement with VASP."], "caution": "Some of these results are doubtful; see the notes after them.", "values": {"resistivity_300K_microohm_cm": null}, "structure": {"cell": {"a": 9.129, "c": 11.347}, "sites": [["Tb", "3a", 0, 0, 0], ["Mo", "18f", 0.0176, 0.1755, 0.4026], ["S", "6c", 0, 0, 0.239], ["S", "18f", 0.0018, 0.6224, 0.749]], "relaxed_in": "r²SCAN", "starting_structure": "a calculated one from the Materials Project"}, "ground_state": {"method": "r²SCAN", "program": "our DFT code", "energy_above_hull_meV_per_atom": 0, "magnetic_order_without_4f_moments": "none"}, "notes_on_the_results": {"notes": ["No value is given. It is a semimetal or a poor metal, with a plasma energy of 1.5 eV in r²SCAN, whose few carriers depend too much on the functional and the mesh.", "The run's numbers follow all the same. They may be far off.", "By the Boltzmann equation, phonons give a perfect crystal 358 μΩ cm at 300 K, as the inverse of its mean conductivity. It is 773 in the plane of a and b, and 172 along c.", "Carriers, in r²SCAN: a plasma energy of 1.49 eV, 0.36 states per eV per atom at the Fermi level, and a root mean square speed of 0.21 × 10⁶ m/s. The plasma energy is a root mean square over directions. It is 0.998 in the plane of a and b, and 2.17 along c.", "Scattering: λ = 0.65, and λ_tr = 0.66 with each collision counted by how much it turns the current. Half of λ_tr comes from phonons under 20.7 meV. The lifetime, by Drude's formula, is 6.14 fs.", "In μΩ cm, the resistivity is 1207 λ_tr over the square of the plasma energy in eV, times 0.94 for how fully 300 K excites the phonons, and times 1.08 for the rest: the current favours the states that scatter least, and the bands change within kT of the Fermi level. With only the temperature and the phonons' excitation changed, as in Ziman's formula, it rises by 0.376% per K at 300 K, and falls to 49.1 μΩ cm at 77 K, where that formula errs high. Half of the resistivity at 77 K comes from phonons under 15.2 meV.", "The mean free path, weighted by the current, is 1.38 nm. That is so short that a real crystal's resistivity would begin to saturate, below this value. A square wire 8 nm wide along c, the best of three directions at right angles, would have 187 μΩ cm, if its walls scatter every electron diffusely. Wires in other directions may differ: in our two tests on cubic metals, they gave up to 7% more in NiAl, and about twice as much in ReO₃.", "By Drude's formula, the resistivity is scaled from the plasma energy on the Fermi surface's mesh to the converged one. The mean free path isn't scaled, and its change with the mesh isn't given. With an eighth of the points on the mesh for the Fermi surface, the resistivity comes out within 1%, and the wire's differs by 1%. The full mesh's density of states is within 3% of the converged one. The phonons' own mesh wasn't refined. At q = (0, 0, 1.5) and q = (0.5, 0, 0.5) in the reciprocal axes of the cell that is given, where a distortion would double the primitive cell, the phonons are merely interpolated, so an instability there could be missed.", "The remaining notes are on the crystal's structure and ground state.", "The ground state's Fermi level lies about 0.2 eV below a gap of about 1.0 eV, with 1 hole between them for every 15 atoms."], "on_the_method": {"known_error": "In our tests it gave 0.35 to 1.6 times the measured resistivities of 37 compounds, and typically 0.85 times, but no crystal in those tests has 4f moments. Those runs had passed the checks that this one failed."}}, "run_times": {"this_property": ["Our DFT code, r²SCAN single point (15 atoms, 32 k-points): 16 s on 4 vCPUs (Intel Xeon).", "Our DFT code, r²SCAN single point (15 atoms, 432 k-points): 13 s on 16 vCPUs (Intel Xeon).", "Our DFT code, r²SCAN relaxation (15 atoms, 128 k-points, 2 steps): 13 s on 16 vCPUs (Intel Xeon).", "Our DFT code, r²SCAN DFPT electron–phonon coupling with its ground state, Boltzmann resistivity and Eliashberg equations (15 atoms, 108 k-points, 4-point q-mesh, 2,048-point fine k- and q-mesh): 66 min on 60 vCPUs (Intel Xeon).", "Together these used 66 vCPU-hours."]}}